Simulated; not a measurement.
{"formula": "HfCuSn2", "space_group": "P4/nmm", "property": "relaxed structure and formation energy", "method": {"name": "r²SCAN", "program": "dft", "known_error": "On alloys and other crystals with few anions or none in our tests, it missed measured formation enthalpies by 0.05 eV per atom and volumes by 1.5% on average. Its competing phases and elements may have used any of our builds. Put on one zero, their energies agreed within 0.13 meV per atom in nine of ten, but about one magnetic run in fifty ended in another state."}, "notes": ["A learned potential took the relaxation's first steps, and DFT finished it. No distortion of lower symmetry was looked for, except any that an order of spins or orbitals brings, so the crystal may be unstable against one.", "The values with spin–orbit coupling rest on a further run, with no atom moved. All the others leave it out.", "The hull is built from a list of measured and predicted phases of these elements, in the same method. Most of those were relaxed by a learned potential and then loosely by DFT, which in a few left the potential's cell as it was.", "In our tests the cohesive energies of 22 transition metals missed by 0.4 eV per atom on average, and a compound carries its elements' errors in proportion.", "The states at the Fermi level are averaged over about 0.1 eV.", "A label such as Sn1 counts that element's sites, in the structure's order.", "The formation energy is relative to hcp Hf, fcc Cu and grey Sn.", "Our list of phases has no other structure of this formula, so none was compared.", "r²SCAN puts grey tin, the reference for Sn, about 0.1 eV per atom too far below white tin, the metal (against the real difference in Mehl et al., arXiv:2010.07168). So a metal's formation energy can be about 0.1 eV too high for each Sn atom, as our fit to measured intermetallics also finds, with a wide scatter. That changes its energy above the hull only where elemental Sn is a competing phase."], "structure": {"origin_choice": 2, "cell": {"a": 4.153, "c": 9.149}, "sites": [["Hf", "2c", 0.25, 0.25, 0.2479], ["Cu", "2a", 0.75, 0.25, 0], ["Sn", "2b", 0.75, 0.25, 0.5], ["Sn", "2c", 0.25, 0.25, 0.8263]], "relaxed_in": "r²SCAN", "before_relaxation": {"source": "a guess, made by putting other elements into another crystal's structure, and relaxing or resizing it with learned potentials", "space_group": "P4/nmm", "origin_choice": 2, "cell": {"a": 4.152, "c": 9.131}, "sites": [["Hf", "2c", 0.25, 0.25, 0.2472], ["Cu", "2a", 0.75, 0.25, 0], ["Sn", "2b", 0.75, 0.25, 0.5], ["Sn", "2c", 0.25, 0.25, 0.8254]]}}, "values": {"formation_energy_eV_per_atom": -0.197, "energy_above_hull_meV_per_atom": 22, "cohesive_energy_eV_per_atom": 4.39, "band_gap_eV": 0.0, "states_at_fermi_level_per_eV_per_atom": 0.47, "unenhanced_sommerfeld_coefficient_mJ_per_K2_per_mol_of_atoms": 1.1, "density_g_per_cm3": 10.09, "volume_Å3_per_atom": 19.73, "magnetic_order": "none", "formation_energy_with_spin_orbit_eV_per_atom": -0.195, "band_gap_with_spin_orbit_eV": 0.0, "states_at_fermi_level_with_spin_orbit_per_eV_per_atom": 0.47, "dimensions_of_bonding": 3, "is_polar": false, "nearest_neighbours_Å": {"Cu–Sn": 2.62, "Sn–Sn": 2.94, "Hf–Sn": 3.01}, "neighbours": {"Hf": "8 Sn (4 at 3.01 and 4 at 3.10 Å) and 4 Cu at 3.08 Å [distorted cuboctahedron]", "Cu": "4 Sn at 2.62 Å, 4 Cu at 2.94 Å and 4 Hf at 3.08 Å [cuboctahedron]", "Sn1": "8 Sn (4 at 2.94 and 4 at 3.64 Å) and 4 Hf at 3.10 Å", "Sn2": "4 Cu at 2.62 Å, 4 Hf at 3.01 Å and 4 Sn at 3.64 Å"}, "lowest_mixture_of_other_formulas": [{"formula": "HfCuSn", "space_group": "P6_3mc", "share_of_atoms": 0.75, "formation_energy_eV_per_atom": -0.292, "structure_is_from": "the Materials Project"}, {"formula": "Sn", "share_of_atoms": 0.25}], "energy_above_that_mixture_meV_per_atom": 22}, "notes_on_the_results": {"notes": ["The relaxed crystal is itself among the listed phases, one built by analogy with a form of HfCuGe₂.", "No lower state came from starting with parallel or opposed spins."]}, "run_times": {"relaxation_and_ground_state": ["The learned potential PET-MAD, first guess at the structure, which DFT may not use (8 atoms): 17 s on 4 vCPUs (AMD EPYC).", "r²SCAN single point, 10 runs: from 6 s (8 atoms, 64 k-points, spin-polarised) to 29 s (16 atoms, 98 k-points, spin-polarised, light settings) on 4 vCPUs (AMD EPYC), summing to 2.3 min.", "r²SCAN single point, 2 runs (16 atoms, 108 k-points, spin-polarised, light settings): 14 to 23 s each on 16 vCPUs (AMD EPYC).", "r²SCAN relaxation (8 atoms, 256 k-points, 4 steps): 18 s on 4 vCPUs (AMD EPYC).", "r²SCAN relaxation (8 atoms, 576 k-points, 4 steps): 11 s on 16 vCPUs (AMD EPYC).", "r²SCAN single point with band energies (8 atoms, 294 k-points, bands at 144 k-points): 17 s on 4 vCPUs (AMD EPYC).", "r²SCAN single point with density of states (8 atoms, 128 k-points, 1,024-point k-mesh for the density of states): 9 s on 4 vCPUs (AMD EPYC).", "r²SCAN+SOC single point with density of states (8 atoms, 128 k-points, 1,024-point k-mesh for the density of states): 24 s on 16 vCPUs (AMD EPYC).", "Together these used 33 vCPU-minutes."]}}